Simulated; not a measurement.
{"formula": "LiAgBr2", "space_group": "P-4m2", "property": "spin–orbit splittings at the band edges", "method": {"name": "r²SCAN with spin–orbit coupling", "program": "dft", "known_error": "In our tests on 11 semiconductors with no atom heavier than tellurium, r²SCAN's split-off energies were typically 5% under the measured ones (in Carrier and Wei, arXiv:cond-mat/0403409), while its gaps are usually too narrow, and its spin splittings have had only one test against measurement (Sakano et al., arXiv:1205.3005)."}, "notes": ["The bands, and so the gap, were made self-consistent with spin–orbit coupling, with no atom moved.", "Coordinates of k are in the reciprocal axes of the conventional cell.", "The remaining notes are on the crystal's structure and ground state.", "r²SCAN+rVV10 puts Cu's and Ag's filled d levels too high, so such a compound's gap is typically 1 to 2 eV too narrow, and can close."], "structure": {"cell": {"a": 4.237, "c": 5.995}, "sites": [["Li", "1a", 0, 0, 0], ["Ag", "1c", 0.5, 0.5, 0.5], ["Br", "2g", 0, 0.5, 0.2254]], "relaxed_in": "r²SCAN+rVV10", "starting_structure": "a calculated one from the Open Quantum Materials Database"}, "values": {"r²SCAN_gap_without_the_coupling_eV": 2.84, "r²SCAN_gap_with_the_coupling_eV": 2.78, "valence_top_at": "near k = (0.01, 0.01, 0)", "conduction_bottom_at": "Γ", "valence_spin_splitting_meV": 7, "valence_spin_splitting_coefficient_α_eV_Å": 0.16, "conduction_spin_splitting_meV": 0, "conduction_spin_splitting_coefficient_α_eV_Å": "under 0.05"}, "ground_state": {"method": "r²SCAN+rVV10", "program": "dft", "energy_above_hull_meV_per_atom": 48, "magnetic_order": "none"}, "notes_on_the_results": {"notes": ["Without the coupling, neither edge is a threefold level that lies clear of the other bands, so no split-off energy is given.", "Spins at the valence edge: the band's two branches lie 7.1 meV apart. The edge lies 0.022 Å⁻¹ from Γ, where time reversal makes them meet, and 1.4 meV higher than the band there. Near Γ they part by 2αk, with a linear coefficient α of 0.16 eV Å across [0 0 1] and next to nothing along it. The two branches carry next to no spin.", "Spins at the conduction edge: the band's two branches lie within 1 meV of each other. Near Γ they have no splitting that is linear in k, or one with a coefficient under 0.05 eV Å. The fit gives about 0.032, which is too small to be resolved here."]}, "run_times": {"this_property": ["r²SCAN single point, 2 runs (4 atoms): 4 s (96 k-points) and 7 s (392 k-points) on 4 vCPUs (Intel Xeon).", "r²SCAN single point with band energies, 2 runs (4 atoms, 96 k-points): 4 s (bands at 3 k-points) and 6 s (bands at 78 k-points) on 4 vCPUs (Intel Xeon).", "r²SCAN+SOC single point with band energies (4 atoms, 96 k-points, with a search for the band edges over many further k-points): 9 s on 16 vCPUs (AMD EPYC).", "Together these used 3.8 vCPU-minutes."]}}